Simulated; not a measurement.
{"formula": "CsAg3Cl6", "space_group": "P1", "property": "Bader charges", "method": {"name": "r²SCAN+rVV10, with Bader's analysis of the density", "program": "our DFT code", "known_error": "In our tests on over 100 crystals, our DFT code's and VASP's mean charges of an element differed by 0.01 e in the median, and by about 0.3 e at most, in perchlorates, where our DFT code's match a calculation with all the electrons."}, "notes": ["Sites are numbered by element in the order of the structure's list, and are given only where an element's atoms differ by 0.05 e or more.", "A Bader charge is not an oxidation state: in a salt it's usually smaller, and in an alloy it also counts how the atoms share the space.", "Our own script averages the atoms' charges, and gives any maximum of the density on a bond between two like atoms of a non-metal or metalloid to those atoms.", "Electrons between the atoms, as in an electride, count as an atom's unless the density has a maximum there."], "caution": "The crystal's structure or ground state is in some doubt; see the notes after the results.", "structure": {"cell": {"a": 6.853, "b": 6.916, "c": 7.224, "alpha": 93.88, "beta": 115.96, "gamma": 118.35}, "sites": [["Cs", "1a", 0, 0, 0], ["Ag", "1a", 0.0894, 0.5634, 0.6301], ["Ag", "1a", 0.465, 0.239, 0.7121], ["Ag", "1a", 0.5011, 0.7432, 0.2474], ["Cl", "1a", 0.0243, 0.1559, 0.4991], ["Cl", "1a", 0.3416, 0.8617, 0.4669], ["Cl", "1a", 0.4647, 0.9663, -0.0009], ["Cl", "1a", 0.5334, 0.5171, 1.0004], ["Cl", "1a", 0.6271, 0.539, 0.4836], ["Cl", "1a", 0.9383, 0.4351, 0.9161]], "relaxed_in": "r²SCAN+rVV10", "starting_structure": "a calculated one from the Alexandria database"}, "values": {"mean_charges_e": {"Cs": 0.87, "Ag": 0.76, "Cl": -0.53}, "charges_of_unlike_sites_e": {"Ag1": 0.67, "Ag2": 0.8, "Ag3": 0.81, "Cl1": -0.54, "Cl2": -0.54, "Cl3": -0.55, "Cl4": -0.45, "Cl5": -0.53, "Cl6": -0.53}, "mean_basin_volumes_Å3": {"Cs": 34.3, "Ag": 18.6, "Cl": 27.3}}, "ground_state": {"method": "r²SCAN+rVV10", "program": "our DFT code", "energy_above_hull_meV_per_atom": 59, "magnetic_order": "none"}, "notes_on_the_results": {"notes": ["The remaining notes are on the crystal's structure and ground state.", "The ground state's bands, in r²SCAN+rVV10, touch or overlap only slightly, and that functional can close a real gap."]}, "run_times": {"this_property": ["Our DFT code, r²SCAN+rVV10 single point with Bader charges (10 atoms, 392 k-points): 37 s on 16 vCPUs (Intel Xeon)."]}}